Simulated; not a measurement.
{"formula": "BaZn3V2O8(OH)2", "space_group": "R-3m", "property": "point defect", "of": {"defect": "N on O's site", "site": ["O", "6c", 0, 0, 0.2102]}, "method": {"name": "DD-RSH-CAM supercell at one k-point, with the atoms held where r²SCAN left them after a search in PBEsol, and corrected for its size", "program": "VASP 6.6.1, with our DFT code for the band gap and the permittivities, and pydefect 0.10.1 for the correction", "known_error": "Four deep acceptors' levels were 0.4 to 1.2 eV deeper than measured."}, "notes": ["VASP then ran DD-RSH-CAM on four of the defect's structures and on the perfect cell, with the atoms held. Those are the states that were stable in r²SCAN or might become so, and the hybrid hasn't tested any other charge. The valence-band top is the perfect cell's highest level, moved by r²SCAN's step from its k-point to the true top, and the gap of 6.7 eV is DD-RSH-CAM's by our DFT code. DD-RSH-CAM's share of exact exchange falls from 100% at short range to 26% at long range, which is the inverse of the crystal's electronic permittivity, and is half way between at 0.3 Å. Where a band edge is made of d levels whose shell isn't full, DD-RSH-CAM's gap can be far too wide: by 1 to 3 eV in the monoxides from MnO to NiO (Liu et al., 2020, J. Phys.: Condens. Matter 32, 015502). In our tests it is 0.7 eV too wide in TiO₂, whose shell is empty, and in LiCoO₂, whose cobalt has no moment, it is 6.5 eV where HSE06 gives 4.2.", "Each charge's spin was chosen at a k-point that splits degenerate levels, and in PBEsol unless another came close there, so a higher one may be the true one. Only the nearest neighbours are listed, so longer bonds may be left out.", "The remaining notes are on the crystal's structure and ground state.", "In our tests on thirteen oxides of pentavalent V, the gap in r²SCAN was from 13% narrower than the measured one to 30% wider, and more often wider."], "caution": "Some of these results are doubtful; see the notes after them.", "structure": {"cell": {"a": 5.941, "c": 20.941}, "sites": [["Ba", "3a", 0, 0, 0], ["Zn", "9d", 0.5, 0, 0.5], ["V", "6c", 0, 0, 0.4121], ["O", "6c", 0, 0, 0.2102], ["O", "6c", 0, 0, 0.3326], ["O", "18h", 0.1607, 0.8393, 0.562], ["H", "6c", 0, 0, 0.2577]], "relaxed_in": "r²SCAN", "starting_structure": "a measured one from the Crystallography Open Database"}, "values": {"host_band_gap_eV": 6.67, "stable_charges": [1, 0, -1], "transition_levels": [{"charges": "+1/0", "above_valence_band_eV": 1.7, "below_conduction_band_eV": 4.97}, {"charges": "0/-1", "above_valence_band_eV": 2.78, "below_conduction_band_eV": 3.88}]}, "ground_state": {"method": "r²SCAN", "program": "our DFT code", "energy_above_hull_meV_per_atom": 0, "magnetic_order": "none"}, "notes_on_the_results": {"notes": ["By its imaginary polar vibration the perfect crystal would distort at 0 K, and these numbers are for the undistorted form.", "Charges from +1 to −1 were calculated, in a supercell of 72 atoms whose images lie 9.8 Å apart. There, at one mean-value k-point, away from Γ, VASP relaxed eleven defect structures with PBEsol, and then, with r²SCAN, the best at each charge that the defect held. A relaxation stops, often at its first step in the second functional, once it is predicted to gain under 4 meV more in the first or 8 meV in the second, and that gain is counted. One that runs out of steps may have up to 50 meV left. The size correction (after Kumagai and Oba) uses a static permittivity taken as 12 to 54 by axis. In our DFT code's perturbation theory with r²SCAN a polar vibration is imaginary, at 21i cm⁻¹, so the crystal has no static permittivity of its own, and that vibration is taken as real and very soft. Of three sites it is on the one that is lowest at a charge of −1, by 0.49 and 0.55 eV in PBEsol. Its other charges were started only there, and on another site its levels may differ.", "As the Fermi level rises through the gap, the defect's charge goes from +1 to 0, then −1. (+1/0) lies 1.70 eV above the valence-band top and 4.97 eV below the conduction-band bottom. (0/−1) lies 2.78 eV above the valence-band top and 3.88 eV below the conduction-band bottom.", "Counting from the valence-band top, the study from r²SCAN's energies, in HSE06's gap of 4.7 eV, has (+1/0) at 1.21 eV; (0/−1) at 1.70 eV. That puts (+1/0) 3.45 eV and (0/−1) 2.96 eV below HSE06's conduction-band bottom.", "At a charge of −1, it has 1 H at 1.01 Å, where O had 1 H at 1.00 Å. At a charge of 0, with one unpaired electron and 59% of the atoms' spin on one N, it has 1 H at 1.03 Å, where O had 1 H at 1.00 Å. At a charge of +1, with two unpaired electrons and 54% of the atoms' spin on one N, it has 1 H at 1.04 Å, where O had 1 H at 1.00 Å.", "At a charge of +1, DD-RSH-CAM leaves a force of 1.9 eV/Å, net of any in the perfect cell, on an atom, so that state might gain up to some tenths of an eV by relaxing."]}, "run_times": {"this_property": ["Our DFT code, r²SCAN DFPT permittivity and Born charges with their ground state (18 atoms, 50 k-points, further k-points of its own for the field's response): 11 s on 16 vCPUs (AMD EPYC).", "Our DFT code, RPA@r²SCAN dielectric matrix at one q-point with its ground state (18 atoms, 4 k-points, 890 empty bands, 150 eV screening cutoff): 17 s on 16 vCPUs (AMD EPYC).", "Our DFT code, DD-RSH-CAM single point (18 atoms, 25 k-points): 24 s on 16 vCPUs (AMD EPYC).", "Our DFT code, DD-RSH-CAM's screened stand-in single point with band energies (18 atoms, 25 k-points, bands at 3 k-points): 29 s on 16 vCPUs (AMD EPYC).", "Our DFT code, r²SCAN single point (18 atoms, 50 k-points): 10 s on 4 vCPUs (AMD EPYC).", "Our DFT code, HSE06 single point with band energies (18 atoms, 25 k-points, bands at 3 k-points): 56 s on 16 vCPUs (AMD EPYC).", "Our DFT code, r²SCAN single point with band energies (18 atoms, 108 k-points, bands at 4 k-points): 11 s on 4 vCPUs (AMD EPYC).", "Our DFT code, r²SCAN DFPT Γ-point phonons, permittivity and Born charges with their ground state (18 atoms, 50 k-points, further k-points of its own for the field's response): 32 s on 16 vCPUs (AMD EPYC).", "pydefect, finite-size charge corrections, 17 runs: 2 to 4 s each on 4 vCPUs, summing to 46 s.", "Its runs, timed or not, include those on the perfect crystal, and the semilocal search for the defect's structures."]}}